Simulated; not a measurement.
{"formula": "Fr2NaGa3F12", "space_group": "R-3m", "property": "spin–orbit splittings at the band edges", "method": {"name": "r²SCAN with spin–orbit coupling", "program": "dft", "known_error": "In our tests on 11 semiconductors with no atom heavier than tellurium, r²SCAN's split-off energies were typically 5% under the measured ones (in Carrier and Wei, arXiv:cond-mat/0403409), while its gaps are usually too narrow, and its spin splittings have had only one test against measurement (Sakano et al., arXiv:1205.3005)."}, "notes": ["The bands, and so the gap, were made self-consistent with spin–orbit coupling, with no atom moved.", "The crystal has an inversion, which with time reversal keeps every level twofold, so no band's spins are split.", "Coordinates of k are in the reciprocal axes of the conventional cell.", "The remaining notes are on the crystal's structure and ground state.", "Nearly all the compounds of Fr from which the hull is built are copies of like elements' compounds, so a missing competing phase is likelier than usual.", "The gap of a halide in r²SCAN is typically 25 to 35% too narrow, by our tests."], "values": {"r²SCAN_gap_without_the_coupling_eV": 6.48, "r²SCAN_gap_with_the_coupling_eV": 6.46, "valence_top_at": "near k = (0, 0.27, 0.6)", "conduction_bottom_at": "Γ", "valence_spin_splitting_meV": 0, "valence_spin_splitting_coefficient_α_eV_Å": 0, "conduction_spin_splitting_meV": 0, "conduction_spin_splitting_coefficient_α_eV_Å": 0}, "structure": {"cell": {"a": 7.341, "c": 18.431}, "sites": [["Fr", "6c", 0, 0, 0.3776], ["Na", "3a", 0, 0, 0], ["Ga", "9d", 0.5, 0, 0.5], ["F", "18h", 0.1272, 0.8728, 0.1771], ["F", "18h", 0.1488, 0.8512, 0.9318]], "relaxed_in": "r²SCAN", "starting_structure": "a guess, made by putting other elements into another crystal's structure, with its cell estimated from like compounds, by learned potentials and a fit to DFT's volumes"}, "ground_state": {"method": "r²SCAN", "program": "dft", "energy_above_hull_meV_per_atom": 0, "magnetic_order": "none"}, "notes_on_the_results": {"notes": ["Without the coupling, neither edge is a threefold level that lies clear of the other bands, so no split-off energy is given."]}, "run_times": {"this_property": ["r²SCAN+SOC single point with band energies (18 atoms, 3×3×3 k-mesh, with a search for the band edges over many further k-points): 2.6 min on 16 vCPUs (AMD EPYC)."]}}